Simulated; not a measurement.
{"formula": "HoNiSb", "space_group": "F-43m", "property": "Bader charges", "method": {"name": "r²SCAN, with Bader's analysis of the density", "program": "our DFT code", "known_error": "In our tests on ten compounds of lanthanides with 4f in the core, our DFT code's charge on the lanthanide was 0.03 to 0.08 e higher than VASP's, and no other element's differed by more."}, "notes": ["A Bader charge is not an oxidation state: in a salt it's usually smaller, and in an alloy it also counts how the atoms share the space.", "Our own script averages the atoms' charges, and gives any maximum of the density on a bond between two like atoms of a non-metal or metalloid to those atoms.", "The values leave out spin–orbit coupling.", "The remaining notes are on the crystal's structure and ground state.", "Ho is calculated as trivalent, with its 4f electrons held in the core, so their moment and levels are left out. Its PAW file is pslibrary's, regenerated with an added f projector that was set by agreement with VASP.", "The ground state's values with spin–orbit coupling are our DFT code's without it, plus the changes that VASP finds in r²SCAN, since our DFT code can't add it with our PAW files that hold 4f electrons in the core."], "caution": "The crystal's structure or ground state is in some doubt; see the notes after the results.", "structure": {"cell": {"a": 6.288}, "sites": [["Ho", "4a", 0, 0, 0], ["Ni", "4c", 0.25, 0.25, 0.25], ["Sb", "4b", 0.5, 0.5, 0.5]], "relaxed_in": "r²SCAN", "starting_structure": "a measured one from the Crystallography Open Database"}, "values": {"mean_charges_e": {"Ho": 1.53, "Ni": -0.72, "Sb": -0.8}, "mean_basin_volumes_Å3": {"Ho": 16.2, "Ni": 16.4, "Sb": 29.5}}, "ground_state": {"method": "r²SCAN", "program": "our DFT code", "energy_above_hull_meV_per_atom": 0, "magnetic_order_without_4f_moments": "none"}, "notes_on_the_results": {"notes": ["The remaining notes are on the crystal's structure and ground state.", "Learned potentials relaxed some other structures of this formula and put them higher, and DFT didn't calculate them, so one may still be lower.", "Without spin–orbit coupling, a narrow gap in r²SCAN of a compound of Sb, Te, Hg or Tl can be too wide as well as too narrow."]}, "run_times": {"this_property": ["Our DFT code, r²SCAN single point with Bader charges (3 atoms, 9×9×9 k-mesh): 7 s on 4 vCPUs (AMD EPYC)."]}}